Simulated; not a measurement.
{"formula": "SrVGe3", "space_group": "P6_3/mmc", "property": "orbital make-up of the electronic states", "method": {"name": "r²SCAN, with Löwdin's projections of the states", "program": "our DFT code", "known_error": "In our tests on 61 crystals, our DFT code and VASP agreed within 0.05 eV on a centre and 1 point on a share nine times in ten, but another choice of orbitals often changes a share by 10 to 60% of itself, and typically moves a centre by 0.1 eV, or by 0.3 for an early metal's d and 0.7 for a metal's p."}, "notes": ["Our DFT code projects the states on free atoms' orbitals, made orthogonal by Löwdin's method, and our own script averages over energy, so counts and shares are approximate.", "A shell's centre is the mean energy of the middle 80% of its filled states, over all its element's atoms, and its marks are the means around their 10% and 90% points. Its count includes its share of the bonds, so a formally empty shell has one too.", "Energies are from the Fermi level, and states are counted down to −17 eV. A shell may have gaps between its marks, so its centre is a mean and needn't be a level. Weight in a distant band can pull a mark far out, and the centre too.", "Densities of states are of both spins, and are converged to about 5%, except beside narrow peaks and in dips. Those at the Fermi level are averaged over about 0.1 eV, so beside a steep edge they take in its tail.", "The rest of the states lies in shells that aren't named, such as most elements' outer s, or in no orbital, as between the atoms. Most metals' empty p shells aren't projected on, so their neighbours' counts and shares take in part of that weight.", "The empty d shell of Sr is projected on for the shares, and not for the counts.", "The d shell of Sr is wide enough to take in part of the neighbours' states, so its weight at the Fermi level can be too high."], "caution": "The crystal's structure or ground state is in some doubt; see the notes after the results.", "values": {"filled_shells": {"V 3d": {"electrons_per_atom": 4.0, "centre_eV": -1.71, "lower_mark_eV": -4.4, "upper_mark_eV": -0.5}, "Ge 4s": {"electrons_per_atom": 1.5, "centre_eV": -8.53, "lower_mark_eV": -10.9, "upper_mark_eV": -5.3}, "Ge 4p": {"electrons_per_atom": 3.0, "centre_eV": -2.73, "lower_mark_eV": -6.8, "upper_mark_eV": -0.9}}, "states_at_the_fermi_level_per_eV_per_atom": 0.38, "mean_states_per_eV_per_atom_in_ranges_from_the_fermi_level": {"−1.5 to 0 eV": 0.62, "−0.3 to 0 eV": 0.26, "0 to 0.3 eV": 0.59, "0 to 1.5 eV": 0.52}, "shares_at_the_fermi_level_percent": {"V 3d": 63, "Ge 4p": 27, "Sr 4d": 5, "Ge 4s": 2, "the rest": 3}, "states_at_the_fermi_level_per_eV_per_atom_of_its_element": {"Sr 4d": 0.096, "V 3d": 1.17, "Ge 4s": 0.015, "Ge 4p": 0.17}}, "structure": {"cell": {"a": 6.257, "c": 5.815}, "sites": [["Sr", "2c", "1/3", "2/3", 0.25], ["V", "2a", 0, 0, 0], ["Ge", "6h", 0.8052, 0.6104, 0.25]], "relaxed_in": "r²SCAN", "starting_structure": "a calculated one from the Alexandria database"}, "ground_state": {"method": "r²SCAN", "program": "our DFT code", "energy_above_hull_meV_per_atom": 70, "magnetic_order": "antiferromagnetic"}, "notes_on_the_results": {"notes": ["Within 1.5 eV of the Fermi level the density of states, per eV and atom and averaged over about 0.1 eV, is highest (1.04) at −1.10 eV. It stays above half of that from −2.58 to −0.68 eV, which reaches beyond those 1.5 eV. Within 1.5 eV of the Fermi level it is lowest (0.18) at +0.50 eV.", "The remaining notes are on the crystal's structure and ground state.", "Only some starts reach its moments, and DFT often gives such a metal moments that the real one lacks, so this one's may not be real."]}, "run_times": {"this_property": ["Our DFT code, r²SCAN single point with density of states, 2 runs (20 atoms, 144 k-points, 792-point k-mesh for the density of states, spin-polarised): 2.0 to 2.3 min each on 16 vCPUs (AMD EPYC).", "Of these, the runs added for the analysis of the shells (methods run: r²SCAN) used 32 vCPU-minutes.", "Of these, the runs added for the analysis of the Fermi level (methods run: r²SCAN) used 37 vCPU-minutes.", "A calculation may also rest on runs that weren't added for it."]}}